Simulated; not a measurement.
{"subject": "Diffusion of one Mo adatom at a B step (with a triangular microfacet) of Ti(0001)", "series": ["Adatoms at a B step (with a triangular microfacet) of Ti(0001), in which the adatom changes", "Mo adatoms at a B step (with a triangular microfacet) of metals' close-packed faces, in which the substrate's metal changes"], "substrate": "The cell has Ti₁₀₈ and one adatom, in 8.70 × 20.62 Å at 90°, and is 25.3 Å high. It was cut from the hcp crystal (a = 2.901 Å in PBEsol, and r²SCAN+rVV10's c/a of 1.580), with close-packed rows along x, and its lowest 54 atoms are held. The slab is the vicinal (1 0 -1 8) face, whose straight steps have no kinks and lie only four or five rows apart. In PBEsol the slab's moments of over 0.3 μB are of both signs. The clean slab was relaxed in each semilocal method, also from one random shake, which found nothing lower by over 0.02 eV. No other reconstruction was tried, whatever the real face does.", "method": {"PBEsol": "Plane-wave PAW in the DFT code, with a cutoff of 420 eV (the middle of a smooth one), 4 × 2 k-points shifted off Γ, Gaussian smearing of 0.15 eV extrapolated to zero, and a dipole correction. Spin is collinear, with a free moment. Each site and saddle is converged to 0.03 eV/Å on DFT's own forces, and each saddle's DFT curvature along its path is negative or nearly zero, unless a doubt says otherwise. Forces had an SCF tolerance of 1e-6 eV an atom, which is looser than the default. Each energy had the default, and the program's search for lower electronic states. In a magnetic slab that search keeps the order of the slab's moments.", "r²SCAN+rVV10": "Converged in the same way at its own lattice constant (+0.9%), with a cutoff of 450 eV. PBEsol's points didn't give its barriers, so it had a search of its own, from those paths.", "RPBE": "Converged in the same way at its own lattice constant (+2.3%), with a cutoff of 420 eV. Its points began at PBEsol's, and it had no search of its own for other sites or paths.", "search": "The learned potential PET-MAD-S v1.6.0 and then PET-OMAD-S v1.0.0, corrected to this case's 62 PBEsol points, proposed the structures. From 21 unlike places it found 5 sites and traced 5 paths between sites, and 1 exchange with one surface atom, of which DFT followed the lowest if it came within about 0.6 eV of the hops. Every energy here is DFT's, but which sites a saddle joins, and the stability of each point in other directions, rest on that corrected potential.", "left_out": "The energies have no zero-point or thermal part, and no spin–orbit coupling. The cell is neutral, and the surface has no defects but those named."}, "known_errors": ["Against 5 measured barriers along steps, r²SCAN+rVV10's median error is 35% (0.27 eV), and against 10 measured Ehrlich–Schwoebel barriers it is 0.15 eV (120% of their mean size), with 0.68 eV the worst. PBEsol's are 39% and 136%, and RPBE's 30% and 98%. Always guessing the median measured value would err by 18% and 0.05 eV (44%), so both miss our marks. It was noticed afterwards that one measured descent probably counts from a trap at the step's brink. Counted so, r²SCAN+rVV10's median error falls to 0.10 eV (85%), which still misses. Real steps have kinks, at which descent can be easier. On flat faces, mostly of metals, r²SCAN+rVV10's barriers have a median error of 26% against 87 measurements, which misses our mark of 20%.", "Against 26 measured adsorption energies of metal atoms, nearly all on metals, r²SCAN+rVV10's median error is 26% (0.53 eV; always guessing the measured median gives 15%), and it binds too strongly in 21. That misses our mark of 10%.", "A harder search from other starts, begun on another potential, was made for 7 random cases of this sort (1 slower one had not ended, and may do worse). It changed none of 27 barriers by over 0.03 eV, and 1 more had a value in only one of the searches. Rearranged structures are only met by chance, and it met one over 0.1 eV below the usual search's lowest in none of those cases.", "In 4 random cases at steps, one more layer with a finer k-mesh and more vacuum changed barriers by a mean of 0.02 eV (4% of their mean size) and at most 0.05 eV, and adsorption energies by a mean of 0.01 eV (1% or less of their mean size) and at most 0.01 eV. It changed one case's Ehrlich–Schwoebel barriers by more, from +0.09 to -0.06 eV by a hop, and from -0.07 to -0.16 by exchange. Wider terraces weren't tried. "], "meanings": "An adsorption energy is from the clean slab and the free atom, and is negative where the atom binds. The terrace's hop runs along the step, between the first and second rows behind the edge's own. A barrier for descending counts from the lowest site at the brink, or from the terrace's if the brink has none. An Ehrlich–Schwoebel barrier is the descent's saddle less that of the terrace's hop. In an exchange the adatom takes the place of an atom of the edge, and pushes it out to the step's foot. Exchange on the terrace and along the foot isn't covered, though on some (100) faces it is the terrace's easier move.", "doubts": ["Some of these results are doubtful; see the notes after them."], "energies_eV": {"barrier for hopping on the terrace": {"PBEsol": 0.167, "RPBE": 0.141}, "barrier for hopping along the step's foot": {"PBEsol": 0.364, "RPBE": 0.215}, "barrier for descending by a hop": {"PBEsol": 1.892, "r²SCAN+rVV10": 1.22, "RPBE": 1.785}, "Ehrlich–Schwoebel barrier, by a hop": {"PBEsol": 0.785, "RPBE": 0.865}, "barrier for descending by exchange": {"PBEsol": 0.014, "r²SCAN+rVV10": 0.009, "RPBE": 0.037}, "Ehrlich–Schwoebel barrier, by exchange": {"PBEsol": -1.092, "RPBE": -0.883}, "energy at the step's foot, from the terrace": {"PBEsol": -1.147, "r²SCAN+rVV10": -1.226, "RPBE": -1.036}, "adsorption energy at the step's foot": {"PBEsol": -6.607, "r²SCAN+rVV10": -5.289, "RPBE": -5.137}, "adsorption energy in the rearranged structure": {"PBEsol": -7.063}}, "not_found": ["r²SCAN+rVV10 has no barrier for hopping on the terrace, as it didn't converge on a saddle at the top of the path.", "The barrier for hopping along the step's foot isn't given in r²SCAN+rVV10, as its route has two near copies of one saddle at unlike heights, and in unlike magnetic states of the step's edge."], "agreement_between_methods": ["The barrier for hopping along the step's foot spans 0.149 eV among these 2 methods, or 51% of their mean size.", "The adsorption energy at the step's foot spans 1.470 eV among these 3 methods, or 26% of their mean size.", "Of descent by a hop and descent by exchange, descent by exchange is lower in PBEsol, r²SCAN+rVV10 and RPBE.", "They agree on the sign of each energy that more than one of them gives."], "sites_and_saddles_in_PBEsol": {"terrace site": {"nearest_neighbours_A": "1 Ti at 2.32, 1 Ti at 2.33, 1 Ti at 2.49", "distance_beyond_the_edge's_row_A": -3.56, "height_over_the_edge's_row_A": 1.68, "most_displaced_atom_of_the_slab": "Ti, by 0.24 Å", "adatom's_Hirshfeld_moment_muB_along_the_top_layer's": -0.01, "change_in_the_work_function_eV": -0.07, "atoms_around_the_adatom_A": "Mo 0.00 0.00 0.00; Ti -0.26 -1.15 -1.99; Ti 1.20 1.35 -1.47; Ti -1.65 1.30 -1.33; Ti 2.46 -1.12 -1.67; Ti -3.07 -1.15 -1.71; Ti -0.26 3.64 -0.82; Ti 1.23 0.05 -3.90"}, "saddle on the terrace": {"energy_over_the_terrace_site_eV": 0.167, "nearest_neighbours_A": "1 Ti at 2.27, 1 Ti at 2.47, 1 Ti at 2.48", "distance_beyond_the_edge's_row_A": -3.68, "height_over_the_edge's_row_A": 1.64, "most_displaced_atom_of_the_slab": "Ti, by 0.39 Å", "adatom's_Hirshfeld_moment_muB_along_the_top_layer's": 0.02, "change_in_the_work_function_eV": -0.08, "adatom's_rough_share_of_the_motion_along_the_path": 0.66, "atoms_around_the_adatom_A": "Mo 0.00 0.00 0.00; Ti 0.00 1.65 -1.56; Ti -1.39 -1.09 -1.73; Ti 1.40 -1.09 -1.73; Ti -2.77 1.36 -1.06; Ti 2.77 1.36 -1.06; Ti 0.00 0.11 -3.83"}, "site at the brink": {"energy_over_the_terrace_site_eV": -0.94, "nearest_neighbours_A": "1 Ti at 2.49, 2 Ti at 2.55, 2 Ti at 2.60, 1 Ti at 2.76", "distance_beyond_the_edge's_row_A": -0.86, "height_over_the_edge's_row_A": 1.11, "most_displaced_atom_of_the_slab": "Ti, by 1.30 Å, with its neighbours 1 Mo at 2.49, 2 Ti at 2.69, 2 Ti at 2.74, 1 Ti at 2.84 Å", "adatom's_Hirshfeld_moment_muB_along_the_top_layer's": 0.0, "change_in_the_work_function_eV": -0.03, "atoms_around_the_adatom_A": "Mo 0.00 0.00 0.00; Ti 0.00 2.37 -0.74; Ti 1.48 -1.70 -1.19; Ti -1.48 -1.70 -1.19; Ti 2.28 0.86 -0.93; Ti -2.28 0.86 -0.93; Ti 0.00 -0.02 -2.76; Ti -1.54 2.31 -2.94; Ti 1.54 2.31 -2.94"}, "saddle of the descent by a hop": {"energy_over_the_terrace_site_eV": 0.952, "nearest_neighbours_A": "2 Ti at 2.17", "distance_beyond_the_edge's_row_A": 0.41, "height_over_the_edge's_row_A": 1.02, "most_displaced_atom_of_the_slab": "Ti, by 0.64 Å", "adatom's_Hirshfeld_moment_muB_along_the_top_layer's": 0.0, "change_in_the_work_function_eV": 0.04, "adatom's_rough_share_of_the_motion_along_the_path": 0.69, "atoms_around_the_adatom_A": "Mo 0.00 0.00 0.00; Ti 1.97 0.16 -0.90; Ti -1.97 0.16 -0.90; Ti 0.00 -2.20 -1.42; Ti 0.00 0.79 -2.65; Ti 1.53 -1.47 -3.45; Ti -1.53 -1.47 -3.45"}, "saddle of the descent by exchange": {"energy_over_the_terrace_site_eV": -0.926, "nearest_neighbours_A": "1 Ti at 2.44, 2 Ti at 2.59, 2 Ti at 2.60, 1 Ti at 2.74", "distance_beyond_the_edge's_row_A": -0.75, "height_over_the_edge's_row_A": 1.02, "most_displaced_atom_of_the_slab": "Ti, by 1.41 Å, with its neighbours 1 Mo at 2.44, 2 Ti at 2.72, 1 Ti at 2.76, 2 Ti at 2.83 Å", "adatom's_Hirshfeld_moment_muB_along_the_top_layer's": 0.0, "change_in_the_work_function_eV": -0.04, "adatom's_rough_share_of_the_motion_along_the_path": 0.35, "atoms_around_the_adatom_A": "Mo 0.00 0.00 0.00; Ti 0.00 2.36 -0.63; Ti -1.48 -1.78 -1.15; Ti 1.49 -1.78 -1.15; Ti -2.33 0.77 -0.86; Ti 2.33 0.77 -0.86; Ti 0.00 -0.15 -2.74; Ti -1.54 2.17 -2.86; Ti 1.54 2.17 -2.86"}, "site at the step's foot": {"energy_over_the_terrace_site_eV": -1.147, "nearest_neighbours_A": "1 Ti at 2.34, 1 Ti at 2.38, 1 Ti at 2.50, 1 Ti at 2.77", "distance_beyond_the_edge's_row_A": 1.93, "height_over_the_edge's_row_A": -0.32, "most_displaced_atom_of_the_slab": "Ti, by 0.42 Å", "adatom's_Hirshfeld_moment_muB_along_the_top_layer's": 0.0, "change_in_the_work_function_eV": 0.03, "atoms_around_the_adatom_A": "Mo 0.00 0.00 0.00; Ti 0.48 -2.29 0.13; Ti 0.48 1.68 -1.63; Ti -1.02 -0.84 -2.13; Ti 1.84 -0.83 -1.90; Ti -2.31 -1.89 -0.10; Ti -2.33 1.42 -1.32; Ti 3.36 1.48 -1.33; Ti 3.44 -1.99 -0.08; Ti -1.04 1.30 -3.85"}, "saddle along the step's foot": {"energy_over_the_terrace_site_eV": -0.783, "nearest_neighbours_A": "1 Ti at 2.45, 2 Ti at 2.53, 1 Ti at 2.60, 1 Ti at 2.61", "distance_beyond_the_edge's_row_A": 2.11, "height_over_the_edge's_row_A": -0.3, "most_displaced_atom_of_the_slab": "Ti, by 0.13 Å", "adatom's_Hirshfeld_moment_muB_along_the_top_layer's": 0.0, "change_in_the_work_function_eV": 0.06, "adatom's_rough_share_of_the_motion_along_the_path": 0.51, "atoms_around_the_adatom_A": "Mo 0.00 0.00 0.00; Ti 0.00 -1.08 -2.20; Ti 1.45 1.43 -1.51; Ti -1.46 1.43 -1.50; Ti -1.42 -2.18 -0.10; Ti 1.42 -2.18 -0.10; Ti 2.92 -1.03 -2.05; Ti -2.92 -1.03 -2.05; Ti 0.00 3.94 -0.88; Ti 0.00 1.14 -3.92"}, "rearranged structure": {"energy_over_the_terrace_site_eV": -1.604, "nearest_neighbours_A": "1 Ti at 2.42, 1 Ti at 2.46, 1 Ti at 2.51, 1 Ti at 2.55, 1 Ti at 2.64, 1 Ti at 2.83", "distance_beyond_the_edge's_row_A": -0.39, "height_over_the_edge's_row_A": -0.0, "most_displaced_atom_of_the_slab": "Ti, by 1.97 Å, with its neighbours 1 Mo at 2.42, 1 Ti at 2.54, 1 Ti at 2.74, 1 Ti at 2.83 Å", "adatom's_Hirshfeld_moment_muB_along_the_top_layer's": 0.0, "change_in_the_work_function_eV": 0.0, "atoms_around_the_adatom_A": "Mo 0.00 0.00 0.00; Ti 0.51 2.33 0.42; Ti -2.42 0.41 0.22; Ti -0.96 -2.31 -0.23; Ti 0.65 -1.02 -2.25; Ti -0.99 1.59 -1.86; Ti 2.82 0.18 0.02; Ti 1.84 1.59 -1.86; Ti 2.03 -2.32 -0.25; Ti -2.22 -0.92 -2.20"}}, "clean_surface": {"work_function_eV": {"PBEsol": 4.04, "r²SCAN+rVV10": 3.88, "RPBE": 3.73}, "largest_Hirshfeld_moment_of_an_atom_muB": {"PBEsol": 0.6, "r²SCAN+rVV10": 1.8, "RPBE": 1.23}}, "free_atom": {"moment_muB": {"PBEsol": 6.0, "r²SCAN+rVV10": 6.0, "RPBE": 6.0}}, "notes_on_the_results": {"doubts": ["r²SCAN+rVV10 converged on a lower minimum than the one given, which the search's last paths don't include, so it may have missed a lower site.", "The search met a structure in which the atom has gone beneath the surface, or displaced or reacted with its atoms, and which is 0.46 eV lower in PBEsol and 0.36 eV lower in r²SCAN+rVV10. So any barriers are those of a metastable adatom. In PBEsol that structure is the exchange's end.", "In PBEsol a path between sites leads down into a rearranged structure, on the corrected potential. It wasn't counted as a hop, so the atom may well sink or react before it hops, and no rates are given.", "The separate search in r²SCAN+rVV10 gave a lower barrier for descending by a hop. Its saddle isn't quite PBEsol's, so the difference may be a missed path's, and not the functional's.", "For the terrace site, site at the step's foot and saddle along the step's foot, the program warned in PBEsol that it couldn't confirm the electronic state as the lowest.", "For the saddle on the terrace, the program warned in PBEsol of unfinished search.", "For the saddle of the descent by a hop, the program warned in RPBE that it couldn't confirm the electronic state as the lowest."]}, "run_times": ["r²SCAN+rVV10 relaxation of a bulk metal in the DFT code (2 atoms): 12 s on 8 vCPUs (AMD EPYC).", "r²SCAN+rVV10 relaxation of a clean slab (108 atoms): 9,922 s on 16 vCPUs (AMD EPYC).", "PBEsol relaxation of a bulk metal in the DFT code (2 atoms): 9 s on 8 vCPUs (AMD EPYC).", "PBEsol relaxation of a clean slab, 2 runs (108 atoms): 1,695 to 2,604 s each on 16 vCPUs (AMD EPYC, Intel Xeon).", "search for sites and paths on the learned potential PET-MAD-S v1.6.0 (109 atoms): 513 s on 8 vCPUs (Intel Xeon).", "PBEsol single points that steer the search in the DFT code, 9 runs (109 atoms): 87 to 132 s each on one H100.", "search for sites and paths on the learned potential PET-OMAD-S v1.0.0, corrected to the DFT points so far, 11 runs (109 atoms): 282 to 1,336 s each on 8 vCPUs (AMD EPYC, Intel Xeon).", "PBEsol points that settle a minimum, and its search for lower states, in the DFT code, 6 runs (109 atoms): 109 to 245 s each on one H100.", "PBEsol points that settle a saddle, and its search for lower states, in the DFT code, 7 runs (109 atoms): 119 to 267 s each on one H100.", "PBEsol single point of a clean slab, with the search for lower states, in the DFT code (108 atoms): 4,026 s on 16 vCPUs (Intel Xeon 6975P-C).", "PBEsol states of a free atom in the DFT code (1 atoms): 10 s on 8 vCPUs (AMD EPYC).", "PBEsol single points for the adatom's vibrations in the DFT code, 6 runs (109 atoms): 69 to 80 s each on one H100.", "r²SCAN+rVV10 single point of a clean slab, with the search for lower states, in the DFT code (108 atoms): 2,130 s on 16 vCPUs (AMD EPYC).", "r²SCAN+rVV10 states of a free atom in the DFT code (1 atoms): 25 s on 8 vCPUs (AMD EPYC).", "r²SCAN+rVV10 points that settle a minimum, and its search for lower states, in the DFT code, 11 runs (109 atoms): 121 to 467 s each on one H100.", "r²SCAN+rVV10 points that settle a saddle, and its search for lower states, in the DFT code, 20 runs (109 atoms): 94 to 677 s each on one H100.", "r²SCAN+rVV10 single points that steer the search in the DFT code, 10 runs (109 atoms): 63 to 156 s each on one H100.", "search for sites and paths on the learned potential PET-OMAD-S v1.0.0, corrected to the DFT points so far (109 atoms): 482 s on 16 vCPUs (AMD EPYC).", "RPBE relaxation of a bulk metal in the DFT code (2 atoms): 9 s on 8 vCPUs (AMD EPYC).", "RPBE relaxation of a clean slab, 2 runs (108 atoms): 930 to 3,519 s each on 16 vCPUs (Intel Xeon).", "RPBE single point of a clean slab, with the search for lower states, in the DFT code (108 atoms): 2,625 s on 16 vCPUs (AMD EPYC 9755).", "RPBE states of a free atom in the DFT code (1 atoms): 9 s on 8 vCPUs (AMD EPYC).", "RPBE points that settle a minimum, and its search for lower states, in the DFT code, 5 runs (109 atoms): 75 to 193 s each on one H100.", "RPBE points that settle a saddle, and its search for lower states, in the DFT code, 4 runs (109 atoms): 128 to 173 s each on one H100."]}